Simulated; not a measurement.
{"formula": "LiSrLaTeO6", "space_group": "F-43m", "property": "Bader charges", "method": {"name": "r²SCAN, with Bader's analysis of the density", "program": "our DFT code", "known_error": "In our tests on over 100 crystals, our DFT code's and VASP's mean charges of an element differed by 0.01 e in the median, and by about 0.3 e at most, in perchlorates, where our DFT code's match a calculation with all the electrons."}, "notes": ["A Bader charge is not an oxidation state: in a salt it's usually smaller, and in an alloy it also counts how the atoms share the space.", "Our own script averages the atoms' charges, and gives any maximum of the density on a bond between two like atoms of a non-metal or metalloid to those atoms.", "The values leave out spin–orbit coupling.", "The remaining notes are on the crystal's structure and ground state.", "The gap in r²SCAN is typically 20 to 30% too narrow, by our tests."], "values": {"mean_charges_e": {"Li": 0.91, "Sr": 1.64, "La": 2.21, "Te": 3.43, "O": -1.37}, "mean_basin_volumes_Å3": {"Li": 2.7, "Sr": 15.7, "La": 18.3, "Te": 7.8, "O": 12.8}}, "structure": {"cell": {"a": 7.866}, "sites": [["Li", "4a", 0, 0, 0], ["Sr", "4c", 0.25, 0.25, 0.25], ["La", "4d", 0.75, 0.75, 0.75], ["Te", "4b", 0.5, 0.5, 0.5], ["O", "24f", 0.2576, 0, 0]], "relaxed_in": "r²SCAN", "starting_structure": "a calculated one from the Alexandria database"}, "ground_state": {"method": "r²SCAN", "program": "our DFT code", "energy_above_hull_meV_per_atom": 16, "magnetic_order": "none"}, "run_times": {"this_property": ["Our DFT code, r²SCAN single point with Bader charges (10 atoms, 7×7×7 k-mesh): 11 s on 4 vCPUs (Intel Xeon)."]}}